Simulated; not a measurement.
{"formula": "MnCr2IrO8", "space_group": "Cmmm", "property": "magnetic moments under pressure", "method": {"name": "r²SCAN+U (U = 1.7 eV on Mn and 1 eV on Cr), from cells of slightly less and more volume with the shape and atoms relaxed, at 0 K", "program": "dft", "known_error": "In our tests of r²SCAN on three strongly magnetic metals, the net moment's fall with pressure was within 12% of the measured one in two of them, but three times too small in YFe₂, and in 29 crystals whose d ln m/d ln V was 1 or more, another meta-GGA found no magnetic order in half, and typically differed by a factor of two in the rest."}, "notes": ["The values leave out spin–orbit coupling.", "The remaining notes are on the crystal's structure and ground state.", "The magnetic orders were compared without spin–orbit coupling, which is strong on Ir, and can change which is lowest.", "r²SCAN+U can choose the wrong magnetic order, or give one to a crystal that really has none."], "caution": "The crystal's structure or ground state is in some doubt; see the notes after the results.", "structure": {"cell": {"a": 6.286, "b": 6.317, "c": 5.942}, "sites": [["Mn", "2a", 0, 0, 0], ["Cr", "4l", 0, 0.5, 0.2454], ["Ir", "2d", 0, 0, 0.5], ["O", "4g", 0.3035, 0, 0], ["O", "4h", 0.3072, 0, 0.5], ["O", "8n", 0, 0.1948, 0.2434]], "relaxed_in": "r²SCAN+U (U = 1.7 eV on Mn and 1 eV on Cr)", "starting_structure": "a calculated one from the Alexandria database"}, "values": {"log_moment_slope_with_log_volume": 1.08, "hydrostatic_bulk_modulus_GPa": 234}, "ground_state": {"method": "r²SCAN+U", "program": "dft", "energy_above_hull_meV_per_atom": 5, "magnetic_order": "ferrimagnetic", "kind_of_order_is_decided_in_this_method": false}, "notes_on_the_results": {"notes": ["With 2% less and more volume (steps of 0.02 in ln V), and the shape and atoms relaxed, in the same magnetic order, the pressure changes by +4.92 and −4.43 GPa, which is a bulk modulus of 234 GPa. Each 1% of volume changes a by 0.35%, b by 0.43% and c by 0.22%.", "The integral of the spin density's size, which is 0.86 μB per atom, changes by −2.12% when squeezed and by +2.19% when stretched, so d ln m/d ln V is 1.08. The net moment changes by −0.002 and +0.001 μB per formula unit.", "The remaining notes are on the crystal's structure and ground state.", "The magnetic order is undecided, since the lowest states are too close to rank with confidence.", "The crystal comes out as a metal with its U, which suits insulators: a U favours moments, and an order of charges or orbitals that would open a gap can be missed."]}, "run_times": {"this_property": ["r²SCAN+U relaxation in a fixed cell, 6 runs (12 atoms, 720 k-points, spin-polarised): from 25 s (2 steps) to 57 s (5 steps) on 16 vCPUs (Intel Xeon), summing to 4.4 min."]}}